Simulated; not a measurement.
{"formula": "BaCuScTe3", "space_group": "Cmcm", "property": "infrared spectrum", "method": {"name": "r²SCAN+rVV10, from the harmonic vibrations at Γ and the Born charges, with the response to a field in r²SCAN", "program": "dft", "known_error": "In our tests of r²SCAN on 200 measured infrared and Raman lines of 41 crystals, half of the frequencies were within 1.6% and nine in ten within 7%, soft ones worst, but no intensity was compared with a measurement."}, "notes": ["By symmetry, the optical modes are 5Ag + 4B1g + B2g + 5B3g, seen in Raman spectra alone; 6B1u + 6B2u + 4B3u, seen in infrared spectra alone; and 2Au, seen in neither.", "Only a few kinds of bond are examined in naming a mode's motion, so it may also stretch others.", "The lines are at their harmonic, transverse frequencies. Stability away from Γ wasn't calculated. Intensities are areas, averaged over directions and for a mole of the formula as it's written. A relative one has the largest as 100, and is null where symmetry forbids the line. Brackets give the direction of the field that is absorbed. Only the main shares of the kinetic energy are given.", "The values leave out spin–orbit coupling.", "The remaining notes are on the crystal's structure and ground state.", "r²SCAN+rVV10 puts Cu's and Ag's filled d levels too high, so such a compound's gap is typically 0.6 to 1.1 eV too narrow, and can close.", "With spin–orbit coupling a gap in r²SCAN+rVV10 is usually too narrow, so it needn't be nearer the real one than the gap without."], "values": {"infrared_active_lines": 16, "strongest_line_cm-1": 177, "its_intensity_km_per_mol": 575, "total_intensity_km_per_mol": 1850, "highest_polar_longitudinal_frequency_cm-1": 229, "lines": [{"frequency_cm-1": 45, "symmetry": "B1u (∥ c)", "relative_intensity": 0, "raman_active": false, "kinetic_energy": "Te 62%, Ba 25%"}, {"frequency_cm-1": 45, "symmetry": "B1g", "relative_intensity": null, "raman_active": true, "kinetic_energy": "Te 44%, Cu 35%, Ba 22%"}, {"frequency_cm-1": 50, "symmetry": "B3u (∥ a)", "relative_intensity": 0, "raman_active": false, "kinetic_energy": "Te 51%, Cu 38%"}, {"frequency_cm-1": 53, "symmetry": "Au", "relative_intensity": null, "raman_active": false, "kinetic_energy": "Te 80%, Sc 20%"}, {"frequency_cm-1": 56, "symmetry": "Ag", "relative_intensity": null, "raman_active": true, "kinetic_energy": "Te 46%, Ba 33%, Cu 21%"}, {"frequency_cm-1": 60, "symmetry": "B1u (∥ c)", "relative_intensity": 3, "raman_active": false, "kinetic_energy": "Te 57%, Cu 21%, Sc 19%"}, {"frequency_cm-1": 65, "symmetry": "B3g", "relative_intensity": null, "raman_active": true, "kinetic_energy": "Te 59%, Cu 38%"}, {"frequency_cm-1": 71, "symmetry": "B3g", "relative_intensity": null, "raman_active": true, "kinetic_energy": "Ba 78%, Te 17%"}, {"frequency_cm-1": 72, "symmetry": "B1g", "relative_intensity": null, "raman_active": true, "kinetic_energy": "Ba 46%, Te 36%, Cu 18%"}, {"frequency_cm-1": 77, "symmetry": "Ag", "relative_intensity": null, "raman_active": true, "kinetic_energy": "Ba 53%, Te 33%"}, {"frequency_cm-1": 82, "symmetry": "B2u (∥ b)", "relative_intensity": 4, "raman_active": false, "kinetic_energy": "Te 56%, Cu 24%, Ba 15%"}, {"frequency_cm-1": 89, "symmetry": "B3u (∥ a)", "relative_intensity": 3, "raman_active": false, "kinetic_energy": "Ba 76%"}, {"frequency_cm-1": 91, "symmetry": "B2u (∥ b)", "relative_intensity": 21, "raman_active": false, "kinetic_energy": "Ba 54%, Te 43%"}, {"frequency_cm-1": 92, "symmetry": "B1u (∥ c)", "relative_intensity": 14, "raman_active": false, "kinetic_energy": "Ba 50%, Te 38%"}, {"frequency_cm-1": 95, "symmetry": "B2g", "relative_intensity": null, "raman_active": true, "kinetic_energy": "Te 100%"}, {"frequency_cm-1": 105, "symmetry": "B1g", "relative_intensity": null, "raman_active": true, "kinetic_energy": "Te 68%, Ba 31%"}, {"frequency_cm-1": 112, "symmetry": "B3g", "relative_intensity": null, "raman_active": true, "kinetic_energy": "Te 87%"}, {"frequency_cm-1": 124, "symmetry": "Ag", "relative_intensity": null, "raman_active": true, "kinetic_energy": "Te 93%"}, {"frequency_cm-1": 129, "symmetry": "B2u (∥ b)", "relative_intensity": 4, "raman_active": false, "kinetic_energy": "Te 89%"}, {"frequency_cm-1": 137, "symmetry": "Ag", "relative_intensity": null, "raman_active": true, "kinetic_energy": "Te 91%"}, {"frequency_cm-1": 137, "symmetry": "B3g", "relative_intensity": null, "raman_active": true, "kinetic_energy": "Te 92%"}, {"frequency_cm-1": 141, "symmetry": "B2u (∥ b)", "relative_intensity": 0, "raman_active": false, "kinetic_energy": "Cu 58%, Te 32%", "motion": "stretches Cu–Te"}, {"frequency_cm-1": 141, "symmetry": "B3u (∥ a)", "relative_intensity": 67, "raman_active": false, "kinetic_energy": "Sc 51%, Te 37%"}, {"frequency_cm-1": 144, "symmetry": "Au", "relative_intensity": null, "raman_active": false, "kinetic_energy": "Sc 80%, Te 20%"}, {"frequency_cm-1": 147, "symmetry": "Ag", "relative_intensity": null, "raman_active": true, "kinetic_energy": "Cu 63%, Te 36%", "motion": "stretches Cu–Te"}, {"frequency_cm-1": 147, "symmetry": "B1g", "relative_intensity": null, "raman_active": true, "kinetic_energy": "Te 52%, Cu 47%", "motion": "stretches Cu–Te"}, {"frequency_cm-1": 152, "symmetry": "B3u (∥ a)", "relative_intensity": 59, "raman_active": false, "kinetic_energy": "Te 39%, Cu 35%, Sc 25%", "motion": "stretches Cu–Te"}, {"frequency_cm-1": 152, "symmetry": "B1u (∥ c)", "relative_intensity": 20, "raman_active": false, "kinetic_energy": "Cu 56%, Te 38%", "motion": "stretches Cu–Te"}, {"frequency_cm-1": 155, "symmetry": "B3g", "relative_intensity": null, "raman_active": true, "kinetic_energy": "Cu 55%, Te 45%", "motion": "stretches Cu–Te"}, {"frequency_cm-1": 177, "symmetry": "B1u (∥ c)", "relative_intensity": 100, "raman_active": false, "kinetic_energy": "Sc 67%, Te 33%"}, {"frequency_cm-1": 206, "symmetry": "B1u (∥ c)", "relative_intensity": 0, "raman_active": false, "kinetic_energy": "Sc 87%"}, {"frequency_cm-1": 215, "symmetry": "B2u (∥ b)", "relative_intensity": 14, "raman_active": false, "kinetic_energy": "Sc 90%"}, {"frequency_cm-1": 216, "symmetry": "B2u (∥ b)", "relative_intensity": 11, "raman_active": false, "kinetic_energy": "Sc 86%"}]}, "structure": {"cell": {"a": 4.317, "b": 14.662, "c": 10.981}, "sites": [["Ba", "4c", 0, 0.2485, 0.25], ["Cu", "4c", 0, 0.5344, 0.25], ["Sc", "4a", 0, 0, 0], ["Te", "4c", 0, 0.9328, 0.25], ["Te", "8f", 0, 0.3672, 0.5523]], "relaxed_in": "r²SCAN+rVV10", "starting_structure": "a calculated one, made by putting other elements into a structure from the Materials Project or the Crystallography Open Database and relaxing it with the learned potential PET-OMat"}, "ground_state": {"method": "r²SCAN+rVV10", "program": "dft", "energy_above_hull_meV_per_atom": 0, "magnetic_order": "none"}, "notes_on_the_results": {"notes": ["The Born charges, as means over directions and each element's atoms, are 3.02 for Ba, 0.44 for Cu, 4.05 for Sc and −2.50 for Te. A line's dipole needn't follow from the mean Born charges, since their principal values run from 2.54 to 3.80 for Ba, from 2.19 to 5.05 for Sc and from −3.67 to −1.72 for Te."]}, "run_times": {"this_property": ["r²SCAN+rVV10 finite-difference Γ-point phonons with their ground state (12 atoms, 120 k-points): 1.8 min on 16 vCPUs (Intel Xeon 6975P-C).", "r²SCAN DFPT permittivity and Born charges with their ground state (12 atoms, 120 k-points, 240-point k-mesh for the density and further k-points of its own for the field's response): 18 min on 4 vCPUs (Intel Xeon Platinum 8124M).", "Together these used 98 vCPU-minutes."]}}